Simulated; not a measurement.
{"formula": "CaTe", "space_group": "Fm-3m", "property": "the gap in a hybrid made for molecules, with unscreened exchange at long range", "method": {"name": "a long-range corrected hybrid, starting from the crystal as relaxed in r²SCAN+rVV10", "program": "dft", "settings": {"hybrid": "CAM-B3LYP"}, "run_in": "CAM-B3LYP", "as_run": ["The DFT code calculated the crystal as relaxed in r²SCAN+rVV10, with no atom moved, in CAM-B3LYP, which has 19% exact exchange at short range and 65% at long range, with parameters fitted to molecules."], "in_general": "CAM-B3LYP (Yanai et al., 2004) and LC-ωPBE (Vydrov and Scuseria, 2006) lack a crystal's screening. Spin–orbit coupling and zero-point motion are left out. Allowing for those, in our tests CAM-B3LYP's gaps were 1 to 3 eV too wide in semiconductors and main-group oxides, and LC-ωPBE's 4 to 5, reaching 5 and 7 with partly filled d shells. CAM-B3LYP was within about 1 eV in alkali halides and alkaline-earth fluorides. The DFT code gives the levels and the moments. Our own scripts find the band edges, taking levels between the k-mesh's points from a like hybrid of shorter range.", "caveats": ["Spin–orbit coupling, which is left out, may narrow this gap. In our tests on 257 tellurides, pooled over methods from PBE and r²SCAN to hybrids and G₀W₀, it took 0.2 eV off the gap in the median, and up to 0.6."]}, "notes": ["The DFT code calculated the crystal as relaxed in r²SCAN+rVV10, with no atom moved, in CAM-B3LYP, which has 19% exact exchange at short range and 65% at long range, with parameters fitted to molecules."], "structure": {"cell": {"a": 6.348}, "sites": [["Ca", "4a", 0, 0, 0], ["Te", "4b", 0.5, 0.5, 0.5]], "relaxed_in": "r²SCAN+rVV10", "starting_structure": "a measured one from the Crystallography Open Database"}, "values": {"band_gap_by_CAM-B3LYP_in_eV": 4.98}, "notes_on_the_results": {"notes": ["Band gap (CAM-B3LYP): 4.98 eV, indirect, from Γ to X. The least direct gap is 6.34 eV, at X. Spin–orbit coupling, which is left out, may narrow this gap. In our tests on 257 tellurides, pooled over methods from PBE and r²SCAN to hybrids and G₀W₀, it took 0.2 eV off the gap in the median, and up to 0.6. r²SCAN+rVV10's own gap is 1.88 eV, and its least direct gap is 3.01 eV."]}, "run_times": {"this_calculation": ["CAM-B3LYP single point (2 atoms, 5×5×5 k-mesh): 4 s on 16 vCPUs (Intel Xeon).", "The DFT code, double-range-separated hybrid single point with band energies (2 atoms, 5×5×5 k-mesh, bands at 1 k-point): 7 s on 16 vCPUs (Intel Xeon).", "Together these used 2.9 vCPU-minutes."]}}